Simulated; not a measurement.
{"molecule": "Zr(NEt2)4", "what": "How tetrakis(diethylamido)zirconium ionises, takes up an electron and breaks into ions, in the gas", "formula": "C16H40N4Zr", "ligands": {"NEt2": "diethylamido"}, "about": "Each species is calculated as one molecule in vacuum, in its lowest form found. Molecules are chosen to fill series, and some have never been made.", "series": ["The ions of M(NEt2)4, in the gas", "The ions of ZrX4, in the gas", "The ions of ZrCl₄₋ₙ(NEt2)ₙ, in the gas", "The ions of Zr(NEt2)ₙ, in the gas", "Ions by the loss of NEt2 from M(NEt2)4, in the gas", "Ions by the loss of X from ZrX4, in the gas", "Ions by the loss of NEt2 from Zr(NEt2)ₙ, in the gas"], "method": {"program": "PySCF 2.15.1, with density fitting. Our own code converges most of its orbitals, by direct minimisation, moves the atoms, and does some of its sums in a faster order.", "structures": "Relaxed in ωB97X-D3(BJ) and def2-TZVP (def2-SVP on C and H past 12 atoms), with core potentials beyond Kr, and with diffuse s and p functions for an anion. Differences of its forces gave the harmonic vibrations. Hirshfeld's charges and spins rest on spherical, spin-restricted Hartree–Fock atoms in their ground configurations, with fractional fillings.", "search": "A neutral's shapes, conformers and spins were searched with the learned potential OrbMol-v2, and then with DFT. Each ion was relaxed in its likely spins, first in def2-SVP, from the neutral's structure, from forms that the potential proposed and, with up to 8 atoms, from stretched and bent ones. It's the lowest form that any start reached, even if its bonds changed. Other isomers weren't searched for, and may lie lower.", "energies": "Differences of single points on those structures, with all electrons and scalar relativity (X2C), in x2c-TZVPPall with diffuse s, p and d functions (on H, x2c-TZVPall with a diffuse s). Each electronic state is the lowest found in ωB97X-D3(BJ), and the other methods start from it. Open shells are unrestricted, and so is a singlet where that was found to lower it. The main method is ωB97M-V, whose VV10 term is added after convergence, and B2GP-PLYP is a double hybrid. Each species has the spin that is lowest in ωB97M-V, unless all three other functionals put another lower. PBE0, and r²SCAN more so, tend to spread a hole or an extra electron too widely, which makes such ions too stable. An anion counts only if it holds its electron, in ωB97M-V and at its own structure, since the energy of one that doesn't depends on the basis.", "shared_terms": "Every method's value includes the same spin–orbit shift, from two-component X2C with Boettger's screening, in a split-valence basis, with 30% exact and 70% non-collinear Slater exchange, whose spin part is scaled where a transition metal's spin would otherwise change. In tests that scaling itself lowered a state by up to 0.14 eV (2% of an ionisation energy), and which states had it isn't recorded. The shift can also miss much of a degenerate level's lowering, which matters most in small radicals of heavy metals. Adiabatic values and thresholds are for 0 K, with the same unscaled zero-point energies. Vertical ones have none. An affinity is positive where the anion lies below the neutral.", "neutrals_whose_search_was_refined_in_PBE0-D3(BJ)_in_dft": ["Zr(NEt2)4", "Zr(NEt2)3", "NEt2"]}, "checks_against_measurements": ["On 24 measured vertical ionisation energies of transition metals' compounds (d⁰ and d¹⁰ halides and oxides, metallocenes and two carbonyls), ωB97M-V is off by a mean of 0.22 eV (2.3%), which passes the limit of 5% that was set beforehand, as do its trends. It had no case like this one, so this counts as unchecked.", "On 23 measured adiabatic ionisation energies of transition metals' compounds (small oxides, carbonyls, Cp compounds and three monofluorides), ωB97M-V is off by a mean of 0.22 eV (2.9%), which passes the limit of 5% that was set beforehand, as do its trends. It had no case like this one, so this counts as unchecked.", "On 36 measured adiabatic electron affinities of transition metals' compounds (mostly oxides and carbonyls, with only two halides), ωB97M-V is off by a mean of 0.20 eV (9.8%), which passes the limit of 12% that was set beforehand, as do its trends. It had no case like this one, so this counts as unchecked.", "On 14 measured vertical detachment energies (two thirds of them of metal halides' closed-shell anions), ωB97M-V is off by a mean of 0.13 eV (2.7%), but that is too few to judge. It gave no value for 1 more. Its mean signed error is -2.0%, and its largest is 0.22 eV. Its differences between related molecules are 17% off, and 5 of the 5 that are clearly not zero have the right sign. The other methods' mean errors are PBE0-D3(BJ) 11.1% on 14, r²SCAN-D4 15.0% on 14, B2GP-PLYP-D3(BJ) 5.4% on 14, CCSD(T) 1.2% on 14.", "On 16 measured thresholds of dissociative ionisation (of halomethanes, three hydrides and three carbonyls), ωB97M-V is off by a mean of 0.25 eV (2.1%), which passes the limit of 3% that was set beforehand, as do its trends. It had no case like this one, so this counts as unchecked.", "Vertical affinities and the other thresholds have no check of their own."], "check_of_the_search": "120 of these molecules, of up to 25 atoms, were drawn at random and calculated again from other starts, with twice the search. Of 63 main-group ones, 59 kept their ionisation energies and adiabatic affinity within 0.05 eV (about 0.5% of an ionisation energy), and in 1 a value changed by over 0.2 eV or only one search found the ion. Of 57 with a transition metal, 54 kept their ionisation energies and adiabatic affinity within 0.05 eV (about 0.5% of an ionisation energy), and in none a value changed by over 0.2 eV or only one search found the ion.", "check_in_a_second_code": "Psi4 1.11 repeated ωB97M-V's single points for 56 small molecules drawn at random, from its own first guess and with no search for the electronic state. Of 99 adiabatic ionisation energies and affinities, 88 agree within 0.02 eV (about 0.2% of an ionisation energy, or 1% of an affinity), and 9 differ by over 0.1 eV. In 8 of those Psi4's total energies are the higher, as they would be if it stopped in a higher state. The median difference is 0.3 meV. ", "doubts": ["Some of these results are doubtful; see the notes after them."], "ionisation": {"vertical_ionisation_energy": {"eV": {"ωB97M-V": 7.14, "PBE0-D3(BJ)": 6.7, "r²SCAN-D4": 6.38, "B2GP-PLYP-D3(BJ)": 7.06}, "agreement": "They agree on its sign, and span 0.76 eV (11% of ωB97M-V's).", "of_which_eV": {"spin–orbit": 0.0}}, "adiabatic_ionisation_energy": {"eV": {"ωB97M-V": 6.65, "PBE0-D3(BJ)": 6.46, "r²SCAN-D4": 6.3, "B2GP-PLYP-D3(BJ)": 6.59}, "agreement": "They agree on its sign, and span 0.35 eV (5% of ωB97M-V's).", "of_which_eV": {"zero-point": 0.06, "spin–orbit": 0.0}}, "the_ion's_relaxation_from_the_neutral's_structure_in_ωB97M-V_eV": -0.55, "the_orbital_that_is_emptied_in_ωB97M-V": {"percent_on": {"N 2p": 74, "H 1s": 12, "C 2p": 7, "Zr 4d": 4}, "rms_radius_Å": 2.0, "without_that_electron_it_is_a": "doublet"}}, "attachment": {"adiabatic_electron_affinity": {"eV": {"ωB97M-V": -0.28, "PBE0-D3(BJ)": -0.33, "r²SCAN-D4": -0.18, "B2GP-PLYP-D3(BJ)": -0.52}, "agreement": "They agree on its sign, and span 0.34 eV (121% of ωB97M-V's).", "of_which_eV": {"zero-point": 0.14, "spin–orbit": 0.0}}, "anion's_vertical_detachment_energy": {"eV": {"ωB97M-V": 0.05, "PBE0-D3(BJ)": 0.04, "r²SCAN-D4": 0.09, "B2GP-PLYP-D3(BJ)": -0.15}, "agreement": "They disagree on its sign, and span 0.24 eV.", "of_which_eV": {"spin–orbit": 0.0}}, "the_extra_electron's_orbital_in_the_relaxed_anion_in_ωB97M-V": {"percent_on": {"Zr 4d": 88}, "rms_radius_Å": 1.7, "without_that_electron_it_is_a": "singlet"}, "notes": ["At the neutral's structure, Zr(NEt2)4⁻ isn't bound in these calculations, so no vertical affinity is given.", "In ωB97M-V the anion lies above the neutral and a free electron, so it's at best metastable."]}, "breaking": {"a_threshold_is": "The least energy that an electron has to bring, for two parts at rest in their lowest forms. An ion can appear later than that, since no barrier or rate of breaking is calculated, and attachment happens only at the molecule's resonances, which aren't calculated either. A negative threshold means that the step gives out energy. To break a bond into neutrals or an ion pair, an electron usually has to excite the molecule first, which can take several eV more than the energy given. Only the breaks that are listed were calculated, and another, such as one within a ligand or the loss of H2 or HX, may need less.", "breaks": [{"parts": [{"species": "Zr(NEt2)3", "name": "tris(diethylamido)zirconium", "spins": {"Zr(NEt2)3": "doublet"}, "notes": ["Its ions weren't calculated here."]}, {"species": "NEt2", "name": "diethylaminyl radical", "spins": {"NEt2": "doublet", "NEt2⁺": "singlet", "NEt2⁻": "singlet"}, "in_ωB97M-V_eV": {"adiabatic ionisation energy, to NEt2⁺ (rearranged)": 5.09, "adiabatic electron affinity": 0.66}, "notes": ["NEt2⁺ has 1 stretched or broken C–H bond (1.97 Å) and 1 new N–H contact at a bonding distance (1.02 Å).", "In the search's def2-SVP, the lowest form with the neutral's bonds is a triplet 3.6 eV higher, which may not be a minimum."]}], "thresholds": [{"bond dissociation energy at 0 K": "Zr(NEt2)4 → Zr(NEt2)3 + NEt2", "eV": {"ωB97M-V": 3.84, "PBE0-D3(BJ)": 3.64, "r²SCAN-D4": 3.46, "B2GP-PLYP-D3(BJ)": 3.92}, "agreement": "They agree on its sign, and span 0.46 eV (12% of ωB97M-V's).", "of_which_eV": {"zero-point": -0.13, "spin–orbit": 0.0}}, {"dissociative ionisation": "e⁻ + Zr(NEt2)4 → Zr(NEt2)3 + NEt2⁺ (rearranged) + 2 e⁻", "eV": {"ωB97M-V": 8.93, "PBE0-D3(BJ)": 8.8, "r²SCAN-D4": 8.72, "B2GP-PLYP-D3(BJ)": 8.99}, "agreement": "They agree on its sign, and span 0.27 eV (3% of ωB97M-V's).", "of_which_eV": {"zero-point": -0.01, "spin–orbit": 0.0}, "dissociation_energy_of_Zr(NEt2)4⁺_into_these_in_ωB97M-V_eV": 2.28}, {"dissociative attachment": "e⁻ + Zr(NEt2)4 → Zr(NEt2)3 + NEt2⁻", "eV": {"ωB97M-V": 3.18, "PBE0-D3(BJ)": 3.06, "r²SCAN-D4": 2.86, "B2GP-PLYP-D3(BJ)": 3.25}, "agreement": "They agree on its sign, and span 0.39 eV (12% of ωB97M-V's).", "of_which_eV": {"zero-point": -0.21, "spin–orbit": 0.0}, "dissociation_energy_of_Zr(NEt2)4⁻_into_these_in_ωB97M-V_eV": 2.9}]}], "notes": ["Some or all of the channels that give an ion of Zr(NEt2)3 are missing here, and they may need much less than those given."]}, "structures": [{"species": "Zr(NEt2)4", "spin": "singlet", "in_ωB97X-D3(BJ)": {"parts": [{"part": "Zr", "count": 1, "Hirshfeld_charge_e": 0.62}, {"part": "NEt2", "count": 3, "distances_Å": {"Zr–N": 2.051}, "Hirshfeld_charge_e": -0.16}, {"part": "NEt2", "count": 1, "distances_Å": {"Zr–N": 2.064}, "Hirshfeld_charge_e": -0.17}], "angles_degrees": {"N–Zr–N": [106, 107, 110, 116]}, "zero_point_energy_eV": 15.163, "atoms_Å": "Zr 0.000 0.000 0.000; C 3.229 0.622 2.595; C 2.594 1.357 1.412; N 1.940 0.478 0.462; C 2.823 -0.279 -0.419; C 3.513 0.548 -1.505; H 2.467 0.046 3.146; H 4.006 -0.085 2.263; H 3.701 1.331 3.295; H 1.846 2.070 1.796; H 3.363 1.978 0.913; H 3.578 -0.842 0.164; H 2.223 -1.064 -0.923; H 2.763 1.010 -2.166; H 4.131 1.350 -1.073; H 4.171 -0.085 -2.122; C -2.267 -2.609 1.735; C -1.619 -2.478 0.356; N -0.244 -1.993 0.388; C 0.752 -2.986 0.760; C 1.110 -3.949 -0.375; H -3.294 -3.002 1.656; H -2.308 -1.624 2.225; H -1.695 -3.290 2.384; H -1.677 -3.443 -0.183; H -2.225 -1.778 -0.249; H 0.414 -3.567 1.640; H 1.664 -2.459 1.088; H 1.518 -3.398 -1.236; H 0.226 -4.506 -0.725; H 1.861 -4.687 -0.048; C -0.744 2.437 3.006; C -0.958 1.032 2.437; N -1.443 0.995 1.067; C -2.781 1.516 0.888; C -3.347 1.192 -0.489; H -0.106 3.034 2.336; H -1.701 2.968 3.118; H -0.267 2.394 3.999; H -1.634 0.465 3.111; H 0.011 0.485 2.487; H -2.806 2.615 1.036; H -3.452 1.092 1.666; H -3.403 0.104 -0.647; H -4.362 1.605 -0.598; H -2.717 1.609 -1.289; C 0.138 2.643 -1.729; C -0.157 1.505 -2.703; N -0.319 0.229 -2.026; C -0.683 -0.859 -2.921; C 0.464 -1.350 -3.808; H -0.672 2.761 -0.991; H 0.244 3.599 -2.265; H 1.075 2.464 -1.177; H -1.080 1.746 -3.272; H 0.657 1.465 -3.455; H -1.535 -0.551 -3.562; H -1.042 -1.708 -2.316; H 0.139 -2.186 -4.449; H 1.305 -1.700 -3.188; H 0.842 -0.552 -4.467"}}, {"species": "Zr(NEt2)4⁺", "spin": "doublet", "⟨S²⟩_in_ωB97M-V": 0.76, "starts_relaxed": {"by the learned potential": 38, "by DFT": 3}, "in_ωB97X-D3(BJ)": {"parts": [{"part": "Zr", "count": 1, "Hirshfeld_charge_e": 0.64, "Hirshfeld_spin": 0.0}, {"part": "NEt2", "count": 1, "distances_Å": {"Zr–N": 2.302}, "Hirshfeld_charge_e": 0.39, "Hirshfeld_spin": 0.94}, {"part": "NEt2", "count": 2, "distances_Å": {"Zr–N": 2.002}, "Hirshfeld_charge_e": -0.02, "Hirshfeld_spin": 0.03}, {"part": "NEt2", "count": 1, "distances_Å": {"Zr–N": 2.022}, "Hirshfeld_charge_e": -0.01, "Hirshfeld_spin": 0.03}], "angles_degrees": {"N–Zr–N": [101, 108, 109, 111, 112, 115]}, "zero_point_energy_eV": 15.222, "atoms_Å": "Zr 0.000 0.000 0.000; C 3.647 0.087 -0.958; C 3.246 -0.240 0.489; N 2.071 0.521 0.859; C 2.310 1.656 1.725; C 2.475 1.211 3.186; H 2.823 -0.121 -1.657; H 3.932 1.145 -1.057; H 4.513 -0.530 -1.240; H 2.999 -1.311 0.570; H 4.081 -0.024 1.174; H 3.225 2.176 1.390; H 1.463 2.353 1.637; H 1.574 0.696 3.548; H 3.336 0.538 3.307; H 2.641 2.098 3.814; C -0.155 -3.221 2.632; C -0.962 -2.632 1.478; N -0.143 -1.936 0.490; C 0.800 -2.761 -0.267; C 0.178 -3.943 -1.007; H -0.825 -3.675 3.379; H 0.439 -2.439 3.135; H 0.537 -4.007 2.292; H -1.551 -3.426 0.987; H -1.699 -1.913 1.867; H 1.609 -3.132 0.392; H 1.302 -2.105 -1.009; H -0.683 -3.627 -1.615; H -0.168 -4.717 -0.306; H 0.921 -4.410 -1.672; C -1.142 2.048 3.203; C -1.285 0.772 2.376; N -1.472 0.987 0.943; C -2.687 1.708 0.585; C -3.059 1.505 -0.877; H -0.345 2.697 2.810; H -2.077 2.627 3.193; H -0.913 1.809 4.253; H -2.117 0.165 2.783; H -0.377 0.142 2.523; H -2.574 2.787 0.797; H -3.513 1.350 1.228; H -3.190 0.434 -1.102; H -4.002 2.022 -1.110; H -2.286 1.902 -1.551; C 0.652 2.570 -1.488; C 0.284 1.559 -2.570; N 0.039 0.235 -2.008; C -0.311 -0.776 -3.006; C 0.859 -1.248 -3.868; H -0.128 2.650 -0.708; H 0.768 3.577 -1.913; H 1.612 2.314 -1.011; H -0.612 1.909 -3.116; H 1.103 1.522 -3.311; H -1.113 -0.377 -3.654; H -0.751 -1.640 -2.484; H 0.520 -1.999 -4.598; H 1.647 -1.712 -3.252; H 1.313 -0.421 -4.434"}}, {"species": "Zr(NEt2)4⁻", "spin": "doublet", "⟨S²⟩_in_ωB97M-V": 0.75, "starts_relaxed": {"by the learned potential": 38, "by DFT": 3}, "in_ωB97X-D3(BJ)": {"parts": [{"part": "Zr", "count": 1, "Hirshfeld_charge_e": 0.49, "Hirshfeld_spin": 0.75}, {"part": "NEt2", "count": 2, "distances_Å": {"Zr–N": 2.141}, "Hirshfeld_charge_e": -0.35, "Hirshfeld_spin": 0.06}, {"part": "NEt2", "count": 2, "distances_Å": {"Zr–N": 2.149}, "Hirshfeld_charge_e": -0.38, "Hirshfeld_spin": 0.06}], "angles_degrees": {"N–Zr–N": [101, 107, 108, 117, 118]}, "zero_point_energy_eV": 15.018, "atoms_Å": "Zr 0.000 0.000 0.000; C 1.981 3.306 -1.634; C 1.135 2.044 -1.856; N -0.009 1.901 -0.985; C -1.059 2.843 -1.282; C -2.379 2.472 -0.611; H 1.395 4.218 -1.838; H 2.331 3.356 -0.591; H 2.864 3.320 -2.297; H 0.828 2.015 -2.930; H 1.795 1.163 -1.717; H -0.795 3.882 -0.973; H -1.229 2.909 -2.385; H -2.721 1.477 -0.937; H -3.166 3.205 -0.857; H -2.272 2.431 0.482; C 4.073 0.924 0.497; C 2.750 0.880 1.278; N 1.900 -0.245 0.973; C 2.417 -1.500 1.467; C 1.302 -2.533 1.628; H 4.666 1.819 0.756; H 3.878 0.943 -0.588; H 4.692 0.037 0.710; H 2.189 1.807 1.064; H 2.997 0.915 2.368; H 2.909 -1.356 2.458; H 3.209 -1.933 0.810; H 0.565 -2.190 2.369; H 0.765 -2.681 0.676; H 1.700 -3.513 1.943; C -2.026 -0.348 -3.321; C -1.779 -1.281 -2.122; N -0.415 -1.324 -1.641; C 0.497 -1.833 -2.641; C 1.871 -2.167 -2.065; H -3.105 -0.260 -3.541; H -1.628 0.655 -3.100; H -1.529 -0.715 -4.234; H -2.426 -0.946 -1.291; H -2.146 -2.302 -2.392; H 0.644 -1.120 -3.486; H 0.079 -2.755 -3.113; H 2.569 -2.475 -2.864; H 1.802 -2.985 -1.332; H 2.302 -1.300 -1.539; C -3.785 -1.405 1.381; C -2.266 -1.586 1.531; N -1.502 -0.362 1.484; C -1.738 0.495 2.624; C -0.612 1.515 2.796; H -4.305 -2.380 1.369; H -4.017 -0.875 0.442; H -4.203 -0.812 2.211; H -1.910 -2.247 0.721; H -2.082 -2.140 2.485; H -1.810 -0.109 3.560; H -2.707 1.045 2.558; H 0.345 1.003 2.978; H -0.814 2.203 3.636; H -0.489 2.125 1.884"}}], "notes_on_the_results": {"doubts": ["Zr(NEt2)4⁻ holds its electron so weakly that more diffuse functions might bind it markedly more."]}, "run_times": ["ωB97X-D3(BJ) relaxations of a neutral species, with its vibrations, and its single points in four functionals and with spin–orbit coupling, and its ions at that structure, its Hartree–Fock orbitals and its dipole in small fields, in PySCF (61 atoms): 9,068 s on 60 vCPUs (AMD EPYC).", "search over the ions' shapes, conformers and spins, with the learned potential OrbMol-v2, 2 runs (15 to 61 atoms): 168 to 908 s each on 4 vCPUs (AMD EPYC).", "ωB97X-D3(BJ) relaxations of a cation, with its vibrations, and its single points in four functionals and with spin–orbit coupling, in PySCF (61 atoms): 12,854 s on 60 vCPUs (AMD EPYC).", "ωB97X-D3(BJ) relaxations of an anion, with its vibrations, and its single points in four functionals and with spin–orbit coupling, in PySCF (61 atoms): 20,864 s on 60 vCPUs (Intel Xeon).", "ωB97X-D3(BJ) relaxations of a neutral species, with its vibrations, and its single points in four functionals and with spin–orbit coupling, in PySCF (46 atoms): 5,077 s on 32 vCPUs (AMD EPYC).", "ωB97X-D3(BJ) relaxations of a neutral species, with its vibrations, and its single points in four functionals and with spin–orbit coupling, and its ions at that structure, its Hartree–Fock orbitals and its dipole in small fields, in PySCF (15 atoms): 705 s on 4 vCPUs (AMD EPYC).", "ωB97X-D3(BJ) relaxations of a cation, with its vibrations, and its single points in four functionals and with spin–orbit coupling, in PySCF (15 atoms): 371 s on 4 vCPUs (AMD EPYC).", "ωB97X-D3(BJ) relaxations of an anion, with its vibrations, and its single points in four functionals and with spin–orbit coupling, in PySCF (15 atoms): 432 s on 4 vCPUs (AMD EPYC)."]}